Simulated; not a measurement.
{"material": "amorphous SiO₂/largely crystalline HfO₂ with an oxide layer of Sm, at 3.6×10¹⁴ cations/cm²", "family": "thinner and thicker dipole layers between amorphous silica and largely crystalline hafnia", "design": {"dopant": "Sm", "codopant": null, "share": 50, "cations": 4}, "added_cations_1e14_per_cm2": {"Sm": 3.63}, "method": "Learned potentials made this structure. NEP89 quenched the two films, and PET-MAD relaxed them, and then, with every mass set to 25 u, melted the middle of the stack at 5000 K, held it at 3200 K for 4.5 ps, cooled it to 1400 K in 9 ps and then to 100 K, and relaxed it. r²SCAN in our DFT code at 500 eV (PAW, Γ point, dipole correction) then relaxed it for up to 12 steps, towards 0.12 eV/Å. Atoms tagged 0 stayed where the potentials put them, and those tagged 2 moved as one body. The undoped stacks' and crystalline oxides' values were calculated beforehand in our DFT code, with the same PAW files. A threshold shift is the vacuum step of a blank, which is the same stack with a layer of HfO₂, less this stack's. The learned potential is poor for open 4f shells, so it melted Y in place of Sm, and only the DFT relaxation tells the two apart. There Sm is trivalent, with its 4f electrons held in the core, so their levels are left out of the gap. The blank's layer has as many cations as this one. What HSE06 adds to the blank is taken from a blank with eight. No cell was tested for whether bonds still join the silica to the hafnia.", "check_against_measurements": "At this dose the method failed its check. With La, Al and Y, mean shifts from the blank were 0.165 V off, where predicting no shift gives 0.166, though the three came out in the measured order. From the stack with no layer, which wasn't the check's zero, they were 0.05 V off. The measured values were interpolated or scaled from other doses, and the other elements and quantities are unchecked at this one. No measured shift was compared for Sm.", "limits": "There is no silicon channel, gate metal or fixed charge, and the layer was put at the interface by hand. The potentials have no explicit long-range electrostatics. PET-MAD's energies favour large dipoles more than r²SCAN's do, so it probably exaggerates differences between layers. The slab's free faces can set its gap. The melt's height is fixed by an assumed volume for each oxide, which the added thickness mostly repeats.", "note": "This is one small glass. Its step scatters from glass to glass by 0.6 to 1.2 V, depending on the layer, so only the mean of many is a prediction. A state's shares are as our DFT code divides it among the atoms, and another division would give other shares.", "caution": "Some of these results are doubtful; see the notes after them.", "zero_of_the_shifts": "The blank only adds HfO₂ to HfO₂, which should shift nothing, yet its vacuum step lies 0.21 ± 0.05 V from that of the stack with no layer, for an unknown cause. So the zero of these shifts is unsure by about that much, and those from the blank were mostly more negative than the measured ones.", "threshold_shift_of_all_cells_V": {"mean": -0.344, "standard_error": 0.074, "cells": 128, "mean_from_the_stack_with_no_layer": -0.13}, "r2SCAN": {"vacuum_step_hafnia_less_silica_eV": -2.67, "slab_gap_eV": 3.294, "highest_filled_state_shares": {"Si": 0.03, "O": 0.95, "Hf": 0.0, "Sm": 0.01}, "lowest_empty_state_shares": {"Si": 0.0, "O": 0.48, "Hf": 0.52, "Sm": 0.0}, "threshold_shift_V": 0.734, "largest_force_left_eV_per_angstrom": 0.058, "dopants": {"Sm": {"effective_coordination_number": 4.99, "oxygen_bond_angstrom": 2.273, "share_of_its_oxygens_on_Si": 0.65, "share_of_its_oxygens_on_Hf": 0.59}}, "Si_O_Si_bridges": 41, "oxygens_on_one_Si": 14, "O_O_bonds": 0}, "structure_from_the_learned_potentials": {"cell_angstrom": [10.5, 10.5, 28.0], "elements": "Si O O O O Si Si O O O Si O Si O O Si Si O Si Si O O O O O O O Si O O Si O O O O O O O Si O Si Si O O Si O Si O O O O Si O O O O Si O O O Si O O Si O O Si O O Si Si Si O Hf Hf O O O O O O O O Hf O Hf O O O O O Hf O Hf O Hf O O O O O Hf Hf O O Hf Hf O O O O O Hf Hf O O O O Hf Hf O O O O Hf Hf O O O O Hf Hf O O Hf Hf O Hf Hf O O O Hf O O O O Sm O O Sm O Sm Sm", "tags": "0000010110110111001010101011001011000011011001010110110111100001101001002212221211111122212121211221211122121112221111221221121112222221122122111111111111", "positions_angstrom": [[2.89, 8.423, 5.851], [7.888, 6.806, 6.199], [8.286, 2.009, 7.178], [9.665, 8.575, 5.703], [4.387, 8.602, 5.276], [7.604, 1.682, 13.892], [6.776, 9.222, 8.733], [6.417, 2.155, 10.575], [9.052, 2.085, 14.561], [8.072, 8.752, 7.869], [1.185, 0.016, 12.878], [1.044, 2.544, 10.627], [1.938, 3.24, 6.918], [7.271, 10.38, 9.797], [5.221, 4.33, 16.233], [8.008, 4.506, 9.263], [1.843, 8.073, 8.392], [3.144, 2.26, 6.438], [5.712, 7.707, 11.263], [1.388, 6.0, 6.393], [4.608, 0.488, 10.787], [4.971, 0.527, 5.686], [0.453, 9.566, 11.762], [1.742, 9.541, 5.494], [9.233, 3.475, 9.509], [8.966, 5.626, 8.388], [4.85, 6.362, 11.447], [7.568, 7.114, 13.591], [0.643, 9.047, 7.851], [0.4, 2.81, 6.614], [10.104, 2.214, 9.987], [2.182, 4.626, 6.155], [2.745, 10.418, 12.474], [6.927, 1.015, 15.233], [7.006, 9.18, 5.441], [5.868, 2.868, 6.13], [1.496, 6.551, 7.924], [10.315, 5.756, 6.095], [1.17, 8.131, 11.488], [6.104, 8.12, 9.746], [8.16, 8.385, 6.274], [7.54, 1.0, 10.963], [7.432, 0.681, 12.582], [10.125, 0.452, 6.223], [8.85, 5.644, 6.764], [4.839, 0.426, 13.735], [0.329, 9.528, 6.313], [1.892, 8.126, 10.018], [4.987, 1.571, 8.19], [9.091, 1.437, 10.97], [0.068, 6.944, 11.725], [9.874, 1.693, 7.195], [3.793, 2.844, 10.226], [4.951, 8.867, 12.124], [2.157, 7.042, 5.416], [7.096, 7.41, 12.077], [4.327, 10.346, 12.263], [2.242, 4.889, 10.747], [7.406, 5.083, 10.576], [5.635, 9.435, 7.606], [4.702, 1.822, 6.597], [6.578, 3.609, 8.492], [3.113, 8.473, 7.468], [10.331, 6.213, 13.174], [0.264, 7.194, 14.421], [1.97, 3.516, 8.503], [2.282, 3.479, 10.067], [10.328, 1.296, 8.68], [8.047, 4.34, 6.3], [4.953, 1.792, 9.842], [7.188, 3.207, 7.022], [5.518, 9.542, 5.992], [3.47, 2.07, 20.897], [10.469, 0.6, 22.29], [6.429, 4.173, 17.779], [6.966, 2.07, 20.901], [5.215, 4.557, 22.666], [5.221, 6.998, 22.717], [3.524, 9.11, 16.098], [5.222, 9.807, 22.663], [5.949, 8.211, 16.104], [5.634, 2.671, 18.937], [9.261, 10.326, 16.508], [3.297, 9.045, 18.174], [0.934, 8.304, 16.601], [9.041, 1.752, 16.679], [10.467, 4.598, 20.709], [10.464, 7.321, 20.904], [10.475, 9.849, 20.705], [6.424, 6.179, 17.747], [1.722, 9.804, 22.661], [2.128, 8.115, 14.872], [3.467, 4.598, 20.711], [2.47, 2.05, 17.151], [10.468, 2.072, 20.903], [6.721, 0.91, 19.064], [2.538, 0.326, 18.163], [3.468, 7.319, 20.907], [8.716, 4.557, 22.665], [8.436, 1.566, 18.697], [6.972, 7.317, 20.898], [2.5, 5.536, 18.788], [9.679, 8.807, 15.405], [6.535, 10.196, 17.533], [1.722, 1.746, 22.713], [3.47, 0.6, 22.288], [5.385, 10.243, 15.695], [8.714, 7.002, 22.724], [2.241, 7.824, 12.711], [8.66, 8.333, 19.116], [0.448, 2.237, 16.652], [3.474, 9.844, 20.706], [6.968, 5.851, 22.294], [8.716, 3.187, 21.192], [3.619, 6.506, 17.555], [5.152, 8.562, 18.994], [0.941, 9.765, 14.344], [0.65, 5.826, 18.259], [6.967, 0.602, 22.292], [8.717, 8.437, 21.189], [4.343, 4.115, 13.096], [1.715, 4.554, 22.665], [8.722, 9.81, 22.657], [7.975, 3.509, 16.95], [7.008, 8.104, 17.886], [1.717, 8.435, 21.189], [8.121, 8.461, 14.237], [1.796, 8.087, 19.093], [2.614, 2.839, 15.294], [5.216, 1.75, 22.72], [5.217, 3.189, 21.192], [5.221, 8.435, 21.19], [1.712, 6.996, 22.719], [6.968, 9.847, 20.708], [10.463, 5.85, 22.295], [5.02, 6.377, 15.908], [8.859, 7.579, 16.805], [1.719, 3.188, 21.189], [3.465, 5.849, 22.297], [3.408, 6.564, 14.76], [8.716, 1.75, 22.719], [6.969, 4.595, 20.71], [10.409, 7.617, 18.222], [6.775, 3.022, 13.57], [0.766, 4.916, 13.339], [4.387, 1.266, 16.454], [8.734, 5.944, 13.398], [4.724, 2.713, 14.625], [6.358, 6.251, 14.279], [2.494, 3.599, 18.426], [6.285, 4.762, 12.309], [0.754, 1.51, 13.006], [0.638, 2.999, 14.388], [3.015, 5.663, 12.506]]}, "structure_after_r2SCAN": {"cell_angstrom": [10.5, 10.5, 28.0], "elements": "Si O O O O Si Si O O O Si O Si O O Si Si O Si Si O O O O O O O Si O O Si O O O O O O O Si O Si Si O O Si O Si O O O O Si O O O O Si O O O Si O O Si O O Si O O Si Si Si O Hf Hf O O O O O O O O Hf O Hf O O O O O Hf O Hf O Hf O O O O O Hf Hf O O Hf Hf O O O O O Hf Hf O O O O Hf Hf O O O O Hf Hf O O O O Hf Hf O O Hf Hf O Hf Hf O O O Hf O O O O Sm O O Sm O Sm Sm", "tags": "0000010110110111001010101011001011000011011001010110110111100001101001002212221211111122212121211221211122121112221111221221121112222221122122111111111111", "positions_angstrom": [[2.89, 8.423, 5.851], [7.888, 6.806, 6.199], [8.286, 2.009, 7.178], [9.665, 8.575, 5.703], [4.387, 8.602, 5.276], [7.459, 1.554, 13.878], [6.776, 9.222, 8.733], [6.342, 2.149, 10.612], [8.89, 1.912, 14.584], [8.072, 8.752, 7.869], [1.013, 0.048, 12.812], [1.033, 2.463, 10.623], [1.938, 3.24, 6.918], [7.221, 10.383, 9.793], [5.003, 4.208, 16.179], [8.024, 4.513, 9.234], [1.843, 8.073, 8.392], [3.144, 2.26, 6.438], [5.564, 7.647, 11.129], [1.388, 6.0, 6.393], [4.515, 0.466, 10.737], [4.971, 0.527, 5.686], [0.291, 9.621, 11.668], [1.742, 9.541, 5.494], [9.242, 3.478, 9.506], [8.966, 5.626, 8.388], [4.769, 6.259, 11.23], [7.342, 7.086, 13.52], [0.643, 9.047, 7.851], [0.4, 2.81, 6.614], [10.075, 2.198, 9.987], [2.182, 4.626, 6.155], [2.578, 10.491, 12.4], [6.706, 0.902, 15.178], [7.006, 9.18, 5.441], [5.868, 2.868, 6.13], [1.496, 6.551, 7.924], [10.315, 5.756, 6.095], [0.998, 8.182, 11.413], [6.071, 8.095, 9.674], [8.16, 8.385, 6.274], [7.485, 0.986, 10.956], [7.362, 0.584, 12.551], [10.125, 0.452, 6.223], [8.85, 5.644, 6.764], [4.715, 0.203, 13.647], [0.329, 9.528, 6.313], [1.847, 8.14, 10.021], [4.987, 1.571, 8.19], [9.019, 1.459, 10.961], [-0.114, 7.004, 11.612], [9.874, 1.693, 7.195], [3.769, 2.866, 10.238], [4.635, 8.738, 11.918], [2.157, 7.042, 5.416], [6.9, 7.462, 12.03], [4.145, 10.252, 12.156], [2.056, 4.867, 10.664], [7.451, 5.146, 10.53], [5.635, 9.435, 7.606], [4.702, 1.822, 6.597], [6.578, 3.609, 8.492], [3.113, 8.473, 7.468], [10.12, 6.234, 13.034], [0.031, 7.2, 14.298], [1.97, 3.516, 8.503], [2.228, 3.439, 10.057], [10.328, 1.296, 8.68], [8.047, 4.34, 6.3], [4.896, 1.783, 9.828], [7.188, 3.207, 7.022], [5.518, 9.542, 5.992], [3.178, 1.88, 20.734], [10.177, 0.409, 22.128], [6.198, 4.06, 17.731], [6.673, 1.879, 20.739], [4.922, 4.367, 22.504], [4.928, 6.808, 22.555], [3.303, 9.014, 16.0], [4.929, 9.616, 22.5], [5.689, 8.057, 15.995], [5.327, 2.53, 18.811], [9.082, 10.211, 16.534], [3.015, 8.887, 18.046], [0.713, 8.228, 16.49], [8.853, 1.634, 16.678], [10.174, 4.407, 20.547], [10.172, 7.131, 20.742], [10.182, 9.658, 20.543], [6.205, 6.054, 17.662], [1.43, 9.614, 22.498], [1.911, 8.083, 14.773], [3.175, 4.408, 20.549], [2.248, 1.892, 17.119], [10.175, 1.882, 20.741], [6.408, 0.758, 18.912], [2.215, 0.14, 18.074], [3.176, 7.128, 20.745], [8.423, 4.367, 22.503], [8.134, 1.458, 18.662], [6.68, 7.127, 20.736], [2.202, 5.416, 18.656], [9.469, 8.795, 15.289], [6.4, 10.026, 17.4], [1.43, 1.555, 22.551], [3.178, 0.409, 22.126], [5.185, 10.083, 15.615], [8.421, 6.811, 22.562], [2.032, 7.899, 12.674], [8.417, 8.123, 18.98], [0.232, 2.137, 16.701], [3.182, 9.653, 20.544], [6.676, 5.661, 22.131], [8.424, 2.997, 21.03], [3.375, 6.343, 17.456], [4.882, 8.457, 18.842], [0.739, 9.773, 14.266], [0.376, 5.657, 18.005], [6.674, 0.411, 22.13], [8.425, 8.247, 21.027], [4.16, 4.047, 13.048], [1.423, 4.363, 22.503], [8.429, 9.62, 22.495], [7.716, 3.371, 16.879], [6.802, 7.961, 17.729], [1.425, 8.244, 21.027], [7.861, 8.439, 14.201], [1.532, 7.852, 18.956], [2.405, 2.686, 15.297], [4.923, 1.56, 22.557], [4.924, 2.999, 21.029], [4.928, 8.245, 21.028], [1.419, 6.806, 22.557], [6.676, 9.657, 20.546], [10.171, 5.659, 22.133], [4.787, 6.226, 15.796], [8.628, 7.488, 16.631], [1.426, 2.997, 21.027], [3.172, 5.659, 22.134], [3.165, 6.504, 14.706], [8.423, 1.56, 22.556], [6.677, 4.405, 20.548], [10.155, 7.456, 18.042], [6.68, 2.91, 13.541], [0.558, 4.949, 13.191], [4.185, 1.063, 16.458], [8.527, 5.947, 13.283], [4.552, 2.559, 14.551], [6.148, 6.178, 14.182], [2.218, 3.46, 18.363], [6.196, 4.62, 12.172], [0.56, 1.533, 12.964], [0.416, 3.057, 14.388], [2.893, 5.7, 12.396]]}, "notes_on_the_results": {"known_limit": "Where our DFT code holds a lanthanide's 4f shell in the core, it uses pslibrary's PAW files with an added f projector. That projector was set by agreement with VASP, so a repeat in VASP isn't wholly independent. "}, "run_times": ["melt and quench of 2 cells with the learned potential PET-MAD, 64 runs (154 atoms): 2,962 to 6,970 s each on 4 vCPUs (AMD EPYC).", "r²SCAN relaxation in our DFT code, 128 runs (154 atoms): 125 to 928 s each on 16 vCPUs (AMD EPYC, Intel Xeon).", "HSE06 single point in our DFT code, 4 runs (154 atoms): 391 to 704 s each on 16 vCPUs (AMD EPYC, Intel Xeon)."]}